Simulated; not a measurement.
{"formula": "Sc2(CN2)3", "space_group": "R-3c", "property": "point defect", "of": {"defect": "N vacancy"}, "method": {"name": "DD-RSH-CAM supercell at one k-point, with the atoms held where r²SCAN left them after a search in PBEsol, and corrected for its size", "program": "VASP 6.6.1, with our DFT code for the band gap and the permittivities, and pydefect 0.10.1 for the correction", "known_error": "Seven anion vacancies' levels were 0.2 eV from measured ones on average."}, "notes": ["Charges from +3 to −3 were calculated, in a supercell of 66 atoms whose images lie 10.2 Å apart. There, at one mean-value k-point, away from Γ, VASP relaxed 13 defect structures with PBEsol, and then, with r²SCAN, the best at each charge that the defect held. A relaxation stops, often at its first step in the second functional, once it is predicted to gain under 4 meV more in the first or 8 meV in the second, and that gain is counted. One that runs out of steps may have up to 50 meV left. The size correction (after Kumagai and Oba) uses a static permittivity of 7.6 to 18.4 by axis.", "The remaining notes are on the crystal's structure and ground state.", "The gap in r²SCAN is typically 20 to 30% too narrow, by our tests."], "caution": "Some of these results are doubtful; see the notes after them.", "values": {"host_band_gap_eV": 5.98, "stable_charges": null, "transition_levels": [{"charges": "+1/0", "above_valence_band_eV": 4.63, "below_conduction_band_eV": 1.35}, {"charges": "0/-2", "above_valence_band_eV": 4.91, "below_conduction_band_eV": 1.07}, {"charges": "-2/-3", "above_valence_band_eV": null, "below_conduction_band_eV": null}]}, "structure": {"cell": {"a": 5.958, "c": 28.96}, "sites": [["Sc", "12c", 0, 0, 0.1649], ["C", "18e", 0.3026, 0, 0.25], ["N", "36f", 0.0011, 0.4021, 0.957]], "relaxed_in": "r²SCAN", "starting_structure": "a calculated one from the Materials Project"}, "ground_state": {"method": "r²SCAN", "program": "our DFT code", "energy_above_hull_meV_per_atom": 0, "magnetic_order": "none"}, "notes_on_the_results": {"notes": ["VASP then ran DD-RSH-CAM on five of the defect's structures and on the perfect cell, with the atoms held. Those are the states that were stable in r²SCAN or might become so, and the hybrid hasn't tested any other charge. The valence-band top is the perfect cell's highest level, moved by r²SCAN's step from its k-point to the true top, and the gap of 6.0 eV is DD-RSH-CAM's by our DFT code. DD-RSH-CAM's share of exact exchange falls from 100% at short range to 23% at long range, which is the inverse of the crystal's electronic permittivity, and is half way between at 0.4 Å.", "The study in r²SCAN has these doubts. At a charge of −3, but for the move of the conduction-band bottom to HSE06's, electrons are bound hardly more deeply than in the perfect crystal, if at all, and may lie on the host. So that charge isn't counted. Whether a charge more negative than −1 is stable isn't known, since that turns on an energy that this method can't give. The hybrid ran only on its structures, so a level beside a charge of −3 isn't settled here either.", "As the Fermi level rises through the gap, the defect's charge seems to go from +1 to 0, then −2, then −3. (+1/0) lies 4.63 eV above the valence-band top and 1.35 eV below the conduction-band bottom. (0/−2) lies 4.91 eV above the valence-band top and 1.07 eV below the conduction-band bottom. It takes more than one electron at once (negative U), and there the charge −1 lies 0.10 eV higher. (−2/−3) isn't settled, and came out 5.04 eV above the valence-band top and 0.93 eV below the conduction-band bottom.", "Counting from the valence-band top, the study from r²SCAN's energies, in HSE06's gap of 4.7 eV, has (+1/0) at 3.52 eV; (0/−1) at 3.89 eV; (−1/−3) at 4.02 eV. That puts (+1/0) 1.15 eV, (0/−1) 0.78 eV and (−1/−3) 0.65 eV below HSE06's conduction-band bottom. Not all of that study's levels are settled.", "At a charge of +1, its nearest C (at first 1.22 Å away) moves about 0.4 Å inwards. At a charge of 0, with one unpaired electron and 76% of the atoms' spin on two Sc, one N and one C, its nearest C (at first 1.22 Å away) moves about 0.35 Å inwards. At a charge of −2, with one unpaired electron and 69% of the atoms' spin on one C, one N and two Sc, its nearest C (at first 1.22 Å away) moves about 0.15 Å inwards. At a charge of −3, its nearest C (at first 1.22 Å away) moves about 0.2 Å inwards.", "At a charge of −1, DD-RSH-CAM leaves a force of 1.8 eV/Å, net of any in the perfect cell, on an atom of a localised state that misses being stable by 0.10 eV, so that state might gain up to some tenths of an eV by relaxing."]}, "run_times": {"this_property": ["Our DFT code, r²SCAN DFPT permittivity and Born charges with their ground state (22 atoms, 32 k-points, further k-points of its own for the field's response): 14 s on 16 vCPUs (AMD EPYC).", "Our DFT code, RPA@r²SCAN dielectric matrix at one q-point with its ground state (22 atoms, 4 k-points, 1,238 empty bands, 150 eV screening cutoff): 23 s on 16 vCPUs (AMD EPYC).", "Our DFT code, DD-RSH-CAM single point (22 atoms, 25 k-points): 26 s on 16 vCPUs (AMD EPYC).", "Our DFT code, DD-RSH-CAM's screened stand-in single point with band energies (22 atoms, 25 k-points, bands at 6 k-points): 1.9 min on 16 vCPUs (AMD EPYC).", "Our DFT code, r²SCAN single point (22 atoms, 32 k-points): 6 s on 4 vCPUs (AMD EPYC 9R45).", "Our DFT code, HSE06 single point with band energies (22 atoms, 25 k-points, bands at 6 k-points): 93 s on 16 vCPUs (AMD EPYC).", "Our DFT code, r²SCAN single point with band energies (22 atoms, 64 k-points, bands at 4 k-points): 9 s on 4 vCPUs (AMD EPYC).", "Our DFT code, r²SCAN DFPT Γ-point phonons, permittivity and Born charges with their ground state (22 atoms, 32 k-points, further k-points of its own for the field's response): 82 s on 4 vCPUs (Intel Xeon 6975P-C).", "pydefect, finite-size charge corrections, 18 runs: 2 to 3 s each on 4 vCPUs (AMD EPYC), summing to 39 s.", "Its runs, timed or not, include those on the perfect crystal, and the semilocal search for the defect's structures."]}}